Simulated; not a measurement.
{"formula": "Er2O2(CN2)", "space_group": "P-3m1", "property": "infrared spectrum", "method": {"name": "r²SCAN, from the harmonic vibrations at Γ and the Born charges", "program": "our DFT code", "known_error": "In our tests of r²SCAN on 200 measured infrared and Raman lines of 41 crystals, half of the frequencies were within 1.6% and nine in ten within 7%, soft ones worst, but no intensity was compared with a measurement; none of those tests used our PAW files with 4f in the core."}, "notes": ["By symmetry, the optical modes are 3A1g + 3Eg, seen in Raman spectra alone; and 3A2u + 3Eu, seen in infrared spectra alone.", "Only a few kinds of bond are examined in naming a mode's motion, so it may also stretch others.", "The lines are at their harmonic, transverse frequencies. Stability away from Γ wasn't calculated. Intensities are areas, averaged over directions and for a mole of the formula as it's written. A relative one has the largest as 100, and is null where symmetry forbids the line. Brackets give the direction of the field that is absorbed. Only the main shares of the kinetic energy are given.", "The remaining notes are on the crystal's structure and ground state.", "Er is calculated as trivalent, with its 4f electrons held in the core, so their moment and levels are left out. Its PAW file is pslibrary's, regenerated with an added f projector that was set by agreement with VASP.", "The gap in r²SCAN is usually too narrow, but the 4f levels that are left out, above all Pr's and Tb's, can really lie inside a wide gap, and make the real one narrower still."], "values": {"infrared_active_lines": 6, "strongest_line_cm-1": 2140, "its_intensity_km_per_mol": 3442, "total_intensity_km_per_mol": 7126, "highest_polar_longitudinal_frequency_cm-1": 2236, "lines": [{"frequency_cm-1": 96, "symmetry": "Eg", "relative_intensity": null, "raman_active": true, "kinetic_energy": "Er 91%"}, {"frequency_cm-1": 192, "symmetry": "A1g", "relative_intensity": null, "raman_active": true, "kinetic_energy": "Er 99%"}, {"frequency_cm-1": 196, "symmetry": "Eu (⊥ c)", "relative_intensity": 18, "raman_active": false, "kinetic_energy": "N 59%, C 29%", "motion": "shifts CN₂ groups"}, {"frequency_cm-1": 217, "symmetry": "Eg", "relative_intensity": null, "raman_active": true, "kinetic_energy": "N 92%", "motion": "turns CN₂ groups"}, {"frequency_cm-1": 261, "symmetry": "A2u (∥ c)", "relative_intensity": 20, "raman_active": false, "kinetic_energy": "N 56%, C 21%, Er 15%", "motion": "shifts CN₂ groups"}, {"frequency_cm-1": 441, "symmetry": "Eu (⊥ c)", "relative_intensity": 44, "raman_active": false, "kinetic_energy": "O 92%", "motion": "stretches Er–O"}, {"frequency_cm-1": 458, "symmetry": "A2u (∥ c)", "relative_intensity": 22, "raman_active": false, "kinetic_energy": "O 84%", "motion": "stretches Er–O"}, {"frequency_cm-1": 498, "symmetry": "A1g", "relative_intensity": null, "raman_active": true, "kinetic_energy": "O 99%", "motion": "stretches Er–O"}, {"frequency_cm-1": 507, "symmetry": "Eg", "relative_intensity": null, "raman_active": true, "kinetic_energy": "O 96%", "motion": "stretches Er–O"}, {"frequency_cm-1": 654, "symmetry": "Eu (⊥ c)", "relative_intensity": 3, "raman_active": false, "kinetic_energy": "C 68%, N 32%", "motion": "bends CN₂ groups"}, {"frequency_cm-1": 1331, "symmetry": "A1g", "relative_intensity": null, "raman_active": true, "kinetic_energy": "N 100%", "motion": "stretches C–N symmetrically"}, {"frequency_cm-1": 2140, "symmetry": "A2u (∥ c)", "relative_intensity": 100, "raman_active": false, "kinetic_energy": "C 71%, N 29%", "motion": "stretches C–N antisymmetrically"}]}, "structure": {"cell": {"a": 3.656, "c": 8.11}, "sites": [["Er", "2d", "1/3", "2/3", 0.3237], ["C", "1a", 0, 0, 0], ["O", "2d", "1/3", "2/3", 0.6025], ["N", "2c", 0, 0, 0.1512]], "relaxed_in": "r²SCAN", "starting_structure": "a calculated one from the Materials Project"}, "ground_state": {"method": "r²SCAN", "program": "our DFT code", "energy_above_hull_meV_per_atom": 0, "magnetic_order_without_4f_moments": "none"}, "notes_on_the_results": {"notes": ["The Born charges, as means over directions and each element's atoms, are 3.82 for Er, 1.53 for C, −2.55 for O and −2.04 for N. A line's dipole needn't follow from the mean Born charges, since their principal values run from −0.13 to 4.85 for C and from −3.73 to −1.20 for N.", "The remaining notes are on the crystal's structure and ground state.", "An estimate puts this formula's other structure higher. It rests on a stored DFT result in VASP's r²SCAN, shifted by a fit to the scale of our DFT code's r²SCAN. Only the shift depends on a structure that a learned potential relaxed."]}, "run_times": {"this_property": ["Our DFT code, r²SCAN DFPT Γ-point phonons, permittivity and Born charges with their ground state (7 atoms, 144 k-points, 192-point k-mesh for the field's response in a reduced basis, 896-point k-mesh for the sum of the electric susceptibility): 71 s on 16 vCPUs (AMD EPYC)."]}}